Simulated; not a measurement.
{"formula": "Tl6I5Br", "space_group": "C2/m", "property": "refractive index and optical absorption", "method": {"name": "r²SCAN with spin–orbit coupling, by independent particles, with the shift that would give HSE06's gap without the coupling, and without excitons, local fields or phonons", "program": "dft", "known_error": "In our tests it missed 15 measured gaps of compounds of Tl, Pb or Bi by 0.4 eV on average, mostly too low, and eight refractive indices were 4% too high."}, "notes": ["Each transition is smeared by 0.1 eV, which limits how well an onset is placed.", "In our tests on five halides of Tl or Pb, HSE06's gap with the coupling was 0.4 to 1.0 eV narrower than the measured one.", "The remaining notes are on the crystal's structure and ground state.", "Without spin–orbit coupling, the gap in r²SCAN+rVV10 of a halide of Tl or Pb is typically about 10% too narrow.", "With spin–orbit coupling a gap in r²SCAN+rVV10 is usually too narrow, so it needn't be nearer the real one than the gap without."], "structure": {"cell": {"a": 8.412, "b": 14.686, "c": 8.444, "beta": 109.77}, "sites": [["Tl", "4i", 0.2644, 0, 0.7504], ["Tl", "8j", 0.2394, 0.3392, 0.7405], ["I", "2a", 0, 0, 0], ["I", "4g", 0, 0.3244, 0], ["I", "4h", 0, 0.1625, 0.5], ["Br", "2d", 0, 0.5, 0.5]], "relaxed_in": "r²SCAN+rVV10", "starting_structure": "a calculated one from the Alexandria database"}, "values": {"refractive_index_at_long_wavelengths": 2.45, "electronic_permittivity": 6.0, "refractive_index_at_589_nm": 2.76, "refractive_index_at_589_nm_by_polarisation": {"at 41° from a": 2.75, "at 21° from c": 2.76, "along b": 2.77}, "birefringence_at_long_wavelengths": 0.011, "birefringence_at_589_nm": 0.017, "abbe_number": null, "onset_of_direct_absorption_at_1_per_μm_eV": 2.34, "onset_above_band_gap_eV": 0.1, "onset_of_direct_absorption_at_10_per_μm_eV": 2.92, "direct_absorption_at_589_nm_per_μm": 0, "efficiency_of_an_ideal_solar_cell_0.5_μm_thick_by_direct_absorption_percent": 16.0}, "ground_state": {"method": "r²SCAN+rVV10", "program": "dft", "energy_above_hull_meV_per_atom": 25, "magnetic_order": "none"}, "notes_on_the_results": {"notes": ["Every transition is moved up by 0.27 eV, which without the coupling would make the least direct gap 2.59 eV, as in HSE06. The coupling narrows r²SCAN's least direct gap by 0.35 eV, to 1.97 eV, which the shift makes 2.24 eV. It narrows r²SCAN's band gap by 0.35 eV, and the same change turns the 2.59 eV in HSE06 into 2.24 eV.", "The polarisations' onsets lie close together: their spread, from where one reaches 1 per μm to where all do, is 0.01 eV.", "Up to 9 eV, the mean ε₂, smoothed by 0.1 eV, has peaks of 11 at 4.4 eV and 4.4 at 8.3 eV.", "The mean index rises by 0.2791 from 656 to 486 nm, for an Abbe number of 6.3, which doesn't count, since the crystal absorbs at or near those wavelengths.", "Sunlight (AM1.5G) offers 10.0 mA/cm² above the band gap of 2.24 eV, of which a film 500 nm thick on a mirror, with no reflection at its front, absorbs 9.0. With only the radiative loss of a perfect absorber with that gap, a film's efficiency would be 16.0%.", "Without the coupling, by the same functional and shift, absorption would reach 1 per μm at 2.75 eV, which is 0.16 eV above its band gap of 2.59 eV; the index at 589 nm would be 2.55; a film's efficiency would be 8.1%."]}, "run_times": {"this_property": ["r²SCAN single point (12 atoms, 3×3×3 k-mesh): 11 s on 4 vCPUs (Intel Xeon).", "r²SCAN single point (12 atoms, 100 k-points): 15 s on 16 vCPUs (Intel Xeon).", "r²SCAN single point with band energies, 2 runs (12 atoms, 3×3×3 k-mesh): 14 s (bands at 37 k-points) and 21 s (bands at 75 k-points) on 16 vCPUs (Intel Xeon).", "HSE06 single point with band energies (12 atoms, 3×3×3 k-mesh, bands at 2 k-points): 33 s on 16 vCPUs (Intel Xeon).", "r²SCAN+SOC single point with band energies (12 atoms, 3×3×3 k-mesh, with a search for the band edges over many further k-points): 22 s on 16 vCPUs (Intel Xeon).", "r²SCAN+SOC single point with independent-particle optics (12 atoms, 4×4×4 k-mesh, 8×8×8 k-mesh for the optics, 334 bands): 17 min on 16 vCPUs (Intel Xeon).", "r²SCAN single point with independent-particle optics (12 atoms, 4×4×4 k-mesh, 8×8×8 k-mesh for the optics, 167 bands): 48 s on 16 vCPUs (AMD EPYC).", "r²SCAN single point with independent-particle optics (12 atoms, 36 k-points, 167 bands, k·p interpolation between the k-points): 3.8 min on 4 vCPUs (Intel Xeon).", "Together these used 5.4 vCPU-hours."]}}